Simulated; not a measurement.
{"formula": "K6Po2Se", "space_group": "Immm", "property": "effective masses", "method": {"name": "r²SCAN+rVV10 without spin–orbit coupling or phonons, as the bare bands' conductivity masses, averaged over each edge's carriers at 300 K", "program": "The DFT code and BoltzTraP2 26.3.1"}, "notes": ["A carrier's mass is the harmonic mean over directions.", "The distance to the next band is the least at one k-point, among the states within 0.1 eV of the edge.", "Spin–orbit coupling on its heavy atoms can change the masses markedly.", "Coordinates of k are in the reciprocal axes of the conventional cell.", "The remaining notes are on the crystal's structure and ground state.", "Nearly all the compounds of Po from which the hull is built are copies of like elements' compounds, so a missing competing phase is likelier than usual.", "Without spin–orbit coupling, the gap in r²SCAN+rVV10 of a compound of Pb, Bi or Po can be far wider than the real one, as it is in PbTe and Bi₂Te₃.", "With spin–orbit coupling a gap in r²SCAN+rVV10 is usually too narrow, so it needn't be nearer the real one than the gap without."], "caution": "Some of these results are doubtful; see the notes after them.", "structure": {"cell": {"a": 5.705, "b": 8.096, "c": 17.062}, "sites": [["K", "4g", 0, 0.2694, 0], ["K", "8l", 0, 0.2403, 0.3409], ["Po", "4i", 0, 0, 0.165], ["Se", "2c", 0.5, 0.5, 0]], "relaxed_in": "r²SCAN+rVV10", "starting_structure": "a guess, made by putting other elements into another crystal's structure, with its cell estimated from like compounds, by learned potentials and a fit to DFT's volumes"}, "values": {"electron_mass_mₑ": 0.29, "electron_density_of_states_mass_mₑ": 0.28, "effective_density_of_conduction_states_at_300_K_per_cm3": 3.8e+18, "conduction_bottom_at": "Γ", "distance_to_the_next_conduction_band_eV": 1.3, "hole_mass_mₑ": 7.5, "hole_masses_by_direction_mₑ": {"along a": 3.1, "along c": 21, "along b": 28}, "hole_density_of_states_mass_mₑ": 13, "effective_density_of_valence_states_at_300_K_per_cm3": 1.2e+21, "valence_top_at": "zone-boundary point k = (0, 0, 1)", "distance_to_the_next_valence_band_eV": 0.0}, "ground_state": {"method": "r²SCAN+rVV10", "program": "dft", "energy_above_hull_meV_per_atom": 13, "magnetic_order": "none"}, "notes_on_the_results": {"on_the_method": {"known_error": "We have no test on bands as narrow as its holes', whose masses depend strongly on the functional, and whose real carriers often hop as small polarons."}}, "run_times": {"this_property": ["r²SCAN+rVV10 single point with band energies (9 atoms, 24 k-points, bands at 30 k-points): 25 s on 4 vCPUs (Intel Xeon).", "r²SCAN+rVV10 single point with band energies, 5 runs (9 atoms, 24 k-points): from 11 s (bands at 59 k-points) to 35 s (bands at 320 k-points) on 16 vCPUs (Intel Xeon), summing to 2.2 min.", "BoltzTraP2, band interpolation and Boltzmann transport (9 atoms, 8 bands, 459 irreducible k-points): 12 s on 4 vCPUs (Intel Xeon).", "Together these used 37 vCPU-minutes."]}}